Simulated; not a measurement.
{"formula": "YPtZn3", "space_group": "P2_1/m", "property": "Bader charges", "method": {"name": "r²SCAN, with Bader's analysis of the density", "program": "our DFT code", "known_error": "In our tests on over 100 crystals, our DFT code's and VASP's mean charges of an element differed by 0.01 e in the median, and by about 0.3 e at most, in perchlorates, where our DFT code's match a calculation with all the electrons."}, "notes": ["Sites are numbered by element in the order of the structure's list, and are given only where an element's atoms differ by 0.05 e or more.", "A Bader charge is not an oxidation state: in a salt it's usually smaller, and in an alloy it also counts how the atoms share the space.", "Our own script averages the atoms' charges, and gives any maximum of the density on a bond between two like atoms of a non-metal or metalloid to those atoms.", "Electrons between the atoms, as in an electride, count as an atom's unless the density has a maximum there.", "The values leave out spin–orbit coupling."], "structure": {"cell": {"a": 6.019, "b": 5.329, "c": 5.443, "beta": 91.48}, "sites": [["Y", "2e", 0.1557, 0.25, 0.1512], ["Pt", "2e", 0.9519, 0.25, 0.6485], ["Zn", "2e", 0.6111, 0.25, 0.9243], ["Zn", "4f", 0.3219, -0.0064, 0.6558]], "relaxed_in": "r²SCAN", "starting_structure": "a calculated one from the Alexandria database"}, "values": {"mean_charges_e": {"Y": 1.75, "Pt": -1.5, "Zn": -0.08}, "charges_of_unlike_sites_e": {"Zn1": -0.23, "Zn2": -0.01}, "mean_basin_volumes_Å3": {"Y": 14.9, "Pt": 24.1, "Zn": 16.1}}, "ground_state": {"method": "r²SCAN", "program": "our DFT code", "energy_above_hull_meV_per_atom": 36, "magnetic_order": "none"}, "run_times": {"this_property": ["Our DFT code, r²SCAN single point with Bader charges (10 atoms, 480 k-points): 18 s on 16 vCPUs (AMD EPYC)."]}}